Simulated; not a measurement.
{"material": "amorphous SiO₂/largely crystalline HfO₂ with an oxide layer of 75% Mg and 25% Y", "family": "dipole layers between amorphous silica and largely crystalline hafnia", "design": {"dopant": "Mg", "codopant": "Y", "share": 25}, "added_cations_1e14_per_cm2": {"Mg": 5.44, "Y": 1.81}, "method": "Learned potentials made this structure. NEP89 quenched the two films, and PET-MAD relaxed them, and then, with every mass set to 25 u, melted the middle of the stack at 5000 K, held it at 3200 K for 4.5 ps, cooled it to 1400 K in 9 ps and then to 100 K, and relaxed it. r²SCAN at 500 eV (PAW, Γ point, dipole correction) then relaxed it for up to 12 steps, towards 0.12 eV/Å. Atoms tagged 0 stayed where the potentials put them, and those tagged 2 moved as one body. The undoped stacks' and crystalline oxides' values were calculated beforehand in the DFT code, with the same PAW files. A threshold shift is the vacuum step of a blank, which is the same stack with a layer of HfO₂, less this stack's.", "check_against_measurements": "This method missed its check: for six elements, differences between mean shifts were 0.32 V off, where 0.25 was allowed and predicting no change gives 0.44. That supports a large change's direction, and not its size. The other quantities are unchecked. Measured with Y alone, in other stacks: −0.14 V for 0.1 nm of its oxide, and −0.22 V for 0.7 nm (Zheng et al., IEEE Transactions on Electron Devices, 2022).", "limits": "There is no silicon channel, gate metal or fixed charge, and the layer was put at the interface by hand. The potentials have no explicit long-range electrostatics. PET-MAD's energies favour large dipoles more than r²SCAN's do, so it probably exaggerates differences between layers. The slab's free faces can set its gap. The melt's height is fixed by an assumed volume for each oxide, which the added thickness mostly repeats.", "note": "This is one small glass. Its step scatters from glass to glass by 0.6 to 1.2 V, depending on the layer, so only the mean of many is a prediction. A state's shares are as the DFT code divides it among the atoms, and another division would give other shares.", "zero_of_the_shifts": "The blank only adds HfO₂ to HfO₂, which should shift nothing, yet its vacuum step lies 0.26 ± 0.05 V from that of the stack with no layer, for an unknown cause. So the zero of these shifts is unsure by about that much, and those from the blank were mostly more negative than the measured ones.", "threshold_shift_of_all_cells_V": {"mean": -0.3, "standard_error": 0.068, "cells": 128, "mean_from_the_stack_with_no_layer": -0.035}, "r2SCAN": {"vacuum_step_hafnia_less_silica_eV": -1.782, "slab_gap_eV": 4.335, "highest_filled_state_shares": {"O": 0.95, "Si": 0.02, "Hf": 0.01, "Y": 0.0, "Mg": 0.01}, "lowest_empty_state_shares": {"O": 0.39, "Si": 0.0, "Hf": 0.61, "Y": 0.0, "Mg": 0.0}, "threshold_shift_V": -0.113, "largest_force_left_eV_per_angstrom": 0.101, "dopants": {"Mg": {"effective_coordination_number": 4.08, "oxygen_bond_angstrom": 2.025, "share_of_its_oxygens_on_Si": 0.5, "share_of_its_oxygens_on_Hf": 0.62}, "Y": {"effective_coordination_number": 5.76, "oxygen_bond_angstrom": 2.291, "share_of_its_oxygens_on_Si": 0.33, "share_of_its_oxygens_on_Hf": 0.75}}, "Si_O_Si_bridges": 41, "oxygens_on_one_Si": 14, "O_O_bonds": 0}, "structure_from_the_learned_potentials": {"cell_angstrom": [10.5, 10.5, 28.0], "elements": "O O O O Si Si O Si Si Si Si O O Si O O O O Si O O O Si O O O Si Si O Si Si Si Si O O O O Si O O O Si O Si O O O O Si O O O O O O Si Si O Si O O O O O Si O O O O Si O O Hf O O O O O O O O O O O O O O Hf O Hf O Hf O O Hf O O O O O Hf Hf O Hf O O O O O Hf O Hf Hf Hf O Hf O Hf O Hf O O O O O O Hf Hf Hf O Hf O O O Hf Hf Hf O O O O Hf Hf O O Y O Mg O Mg Mg O O O Mg O Y O Mg Mg O", "tags": "11100110101111110100100100100100010101110111101110000011010011101010010111211112112221122211221212112121222222211222121212121112221211212112111211111111111111111", "positions_angstrom": [[1.439, 2.9, 9.712], [0.975, 1.341, 14.145], [2.58, 2.277, 11.999], [1.158, 9.436, 7.109], [10.282, 9.322, 7.916], [7.734, 4.808, 11.361], [2.45, 9.023, 14.498], [3.871, 9.848, 6.424], [1.687, 1.722, 10.732], [7.702, 5.45, 6.375], [3.879, 0.2, 9.313], [8.275, 8.068, 13.782], [1.211, 5.244, 11.005], [9.688, 7.564, 14.596], [6.559, 9.25, 12.242], [0.264, 1.041, 11.154], [6.388, 6.367, 6.176], [2.719, 7.213, 12.606], [8.786, 3.986, 8.768], [4.925, 8.612, 6.254], [10.232, 4.647, 8.894], [4.45, 1.598, 8.745], [5.206, 7.167, 6.937], [9.174, 9.475, 11.728], [5.641, 7.363, 8.502], [8.546, 9.056, 5.336], [4.063, 6.379, 12.403], [4.771, 2.083, 7.232], [7.656, 3.997, 5.641], [1.167, 4.514, 9.615], [1.164, 9.407, 5.498], [3.706, 4.853, 7.832], [9.131, 0.048, 5.739], [4.856, 4.927, 9.001], [3.899, 6.18, 6.896], [8.23, 3.688, 10.264], [9.299, 10.493, 7.368], [0.485, 2.87, 14.415], [4.152, 10.228, 12.918], [6.939, 4.042, 12.576], [9.624, 7.906, 7.455], [0.074, 9.92, 11.059], [4.554, 6.762, 10.921], [8.024, 9.437, 12.857], [4.954, 10.126, 10.37], [0.422, 7.996, 5.09], [2.498, 0.499, 10.087], [6.843, 5.869, 10.516], [5.5, 6.248, 9.704], [3.931, 3.467, 7.0], [6.352, 2.299, 7.1], [4.395, 0.877, 6.189], [0.125, 0.099, 5.032], [2.744, 9.601, 5.239], [9.492, 6.037, 14.946], [1.776, 8.361, 13.179], [9.46, 7.758, 5.819], [1.289, 9.36, 12.0], [7.792, 2.586, 6.446], [8.871, 6.288, 5.599], [8.774, 5.676, 12.22], [6.125, 1.311, 12.213], [7.838, 7.773, 17.436], [8.246, 1.367, 5.456], [5.377, 10.382, 11.942], [8.867, 2.793, 7.657], [1.233, 3.984, 13.434], [2.251, 5.004, 8.531], [7.91, 5.144, 7.981], [2.809, 3.54, 13.017], [3.472, 9.816, 8.012], [0.035, 9.412, 9.519], [1.741, 2.495, 17.603], [2.964, 8.048, 17.201], [1.416, 9.471, 22.965], [6.856, 5.486, 15.461], [0.38, 7.062, 17.671], [8.423, 4.199, 17.262], [5.688, 6.032, 19.206], [6.658, 5.972, 22.968], [3.088, 9.437, 19.35], [8.201, 0.283, 13.774], [1.73, 7.72, 21.148], [9.473, 9.476, 22.915], [9.47, 5.98, 22.923], [8.376, 0.64, 17.03], [0.403, 7.473, 13.466], [5.511, 0.723, 22.536], [4.26, 4.23, 20.955], [8.102, 5.976, 21.446], [5.09, 6.702, 16.947], [4.369, 7.671, 18.788], [4.26, 0.723, 20.95], [6.986, 4.225, 21.152], [6.988, 5.874, 17.55], [6.985, 0.724, 21.152], [3.037, 5.998, 19.13], [4.216, 5.983, 22.913], [8.552, 5.921, 19.243], [0.382, 2.326, 19.099], [5.514, 4.224, 22.54], [4.292, 0.593, 18.834], [6.984, 7.724, 21.155], [4.384, 4.371, 18.87], [1.733, 0.723, 21.148], [9.512, 0.724, 20.962], [9.472, 2.474, 22.917], [6.659, 9.474, 22.968], [1.731, 4.227, 21.142], [2.848, 9.472, 21.432], [4.217, 9.475, 22.905], [9.65, 0.672, 18.786], [4.101, 7.872, 15.448], [0.268, 0.722, 22.543], [9.512, 4.227, 20.963], [5.51, 7.724, 22.541], [0.524, 0.756, 17.159], [0.268, 4.223, 22.544], [8.22, 9.598, 19.254], [0.266, 7.721, 22.546], [5.585, 9.148, 15.943], [1.414, 5.969, 22.966], [0.217, 9.442, 18.937], [1.415, 2.476, 22.959], [3.236, 4.104, 17.187], [3.37, 2.525, 19.286], [7.325, 2.244, 13.459], [2.851, 5.974, 21.435], [8.1, 9.474, 21.444], [4.218, 2.475, 22.904], [9.618, 4.06, 18.886], [6.659, 2.474, 22.964], [5.924, 1.043, 17.833], [2.997, 0.825, 17.362], [8.102, 2.474, 21.442], [9.457, 7.858, 18.782], [2.85, 2.476, 21.43], [5.834, 3.989, 17.575], [8.32, 2.426, 19.258], [9.513, 7.721, 20.962], [10.028, 8.77, 15.57], [1.987, 6.002, 17.251], [6.864, 9.707, 17.403], [4.26, 7.723, 20.952], [5.089, 6.744, 13.646], [4.788, 4.416, 15.519], [0.895, 4.516, 18.132], [7.135, 6.371, 13.71], [5.539, 9.271, 18.831], [8.55, 4.412, 15.361], [1.786, 9.641, 17.767], [2.988, 6.077, 15.45], [3.708, 4.781, 12.532], [0.77, 3.224, 15.942], [7.17, 2.47, 17.34], [9.341, 2.926, 14.2], [9.859, 0.35, 15.39], [6.665, 2.723, 15.191], [2.899, 0.782, 13.854], [0.196, 5.633, 12.542], [3.527, 2.851, 14.29]]}, "structure_after_r2SCAN": {"cell_angstrom": [10.5, 10.5, 28.0], "elements": "O O O O Si Si O Si Si Si Si O O Si O O O O Si O O O Si O O O Si Si O Si Si Si Si O O O O Si O O O Si O Si O O O O Si O O O O O O Si Si O Si O O O O O Si O O O O Si O O Hf O O O O O O O O O O O O O O Hf O Hf O Hf O O Hf O O O O O Hf Hf O Hf O O O O O Hf O Hf Hf Hf O Hf O Hf O Hf O O O O O O Hf Hf Hf O Hf O O O Hf Hf Hf O O O O Hf Hf O O Y O Mg O Mg Mg O O O Mg O Y O Mg Mg O", "tags": "11100110101111110100100100100100010101110111101110000011010011101010010111211112112221122211221212112121222222211222121212121112221211212112111211111111111111111", "positions_angstrom": [[1.286, 2.82, 9.485], [0.727, 1.244, 14.025], [2.383, 2.298, 11.815], [1.158, 9.436, 7.109], [10.282, 9.322, 7.916], [7.654, 4.763, 11.319], [2.181, 8.926, 14.433], [3.871, 9.848, 6.424], [1.514, 1.694, 10.577], [7.702, 5.45, 6.375], [3.794, 0.224, 9.29], [8.07, 7.981, 13.629], [1.275, 5.03, 11.009], [9.46, 7.475, 14.473], [6.314, 9.166, 12.188], [0.084, 1.044, 11.028], [6.388, 6.367, 6.176], [2.482, 7.187, 12.451], [8.786, 3.986, 8.768], [4.925, 8.612, 6.254], [10.19, 4.724, 8.934], [4.45, 1.598, 8.745], [5.206, 7.167, 6.937], [8.936, 9.494, 11.613], [5.641, 7.363, 8.502], [8.546, 9.056, 5.336], [3.829, 6.33, 12.314], [4.771, 2.083, 7.232], [7.656, 3.997, 5.641], [1.149, 4.448, 9.552], [1.164, 9.407, 5.498], [3.706, 4.853, 7.832], [9.131, 0.048, 5.739], [4.87, 4.905, 8.977], [3.899, 6.18, 6.896], [8.147, 3.649, 10.22], [9.299, 10.493, 7.368], [0.211, 2.761, 14.278], [3.928, 10.188, 12.927], [6.8, 4.028, 12.511], [9.624, 7.906, 7.455], [-0.127, 9.928, 11.013], [4.399, 6.676, 10.854], [7.793, 9.371, 12.747], [4.764, 10.05, 10.367], [0.422, 7.996, 5.09], [2.364, 0.485, 9.98], [6.771, 5.89, 10.548], [5.452, 6.244, 9.691], [3.931, 3.467, 7.0], [6.352, 2.299, 7.1], [4.395, 0.877, 6.189], [0.125, 0.099, 5.032], [2.744, 9.601, 5.239], [9.241, 5.978, 14.901], [1.534, 8.304, 13.093], [9.46, 7.758, 5.819], [1.043, 9.377, 12.001], [7.792, 2.586, 6.446], [8.871, 6.288, 5.599], [8.746, 5.572, 12.144], [5.881, 1.253, 12.115], [7.472, 7.621, 17.248], [8.246, 1.367, 5.456], [5.14, 10.313, 11.929], [8.867, 2.793, 7.657], [0.987, 3.889, 13.349], [2.251, 5.004, 8.531], [7.91, 5.144, 7.981], [2.561, 3.478, 12.902], [3.472, 9.816, 8.012], [-0.031, 9.354, 9.515], [1.379, 2.347, 17.477], [2.576, 7.845, 17.035], [0.987, 9.298, 22.769], [6.55, 5.368, 15.308], [-0.013, 6.853, 17.528], [8.08, 4.035, 17.072], [5.292, 5.868, 19.044], [6.229, 5.8, 22.771], [2.671, 9.279, 19.147], [7.932, 0.205, 13.678], [1.301, 7.548, 20.952], [9.044, 9.303, 22.719], [9.041, 5.807, 22.726], [8.025, 0.486, 16.853], [0.188, 7.373, 13.354], [5.082, 0.55, 22.34], [3.832, 4.057, 20.759], [7.674, 5.803, 21.25], [4.725, 6.536, 16.786], [3.968, 7.499, 18.611], [3.831, 0.55, 20.754], [6.557, 4.052, 20.956], [6.623, 5.716, 17.392], [6.556, 0.551, 20.955], [2.639, 5.83, 18.942], [3.787, 5.81, 22.717], [8.133, 5.75, 19.056], [-0.021, 2.171, 18.954], [5.086, 4.052, 22.343], [3.897, 0.415, 18.625], [6.556, 7.552, 20.958], [4.006, 4.222, 18.683], [1.305, 0.55, 20.952], [9.084, 0.551, 20.765], [9.043, 2.301, 22.72], [6.23, 9.302, 22.772], [1.302, 4.054, 20.946], [2.419, 9.299, 21.236], [3.788, 9.302, 22.709], [9.256, 0.515, 18.617], [3.776, 7.723, 15.297], [-0.161, 0.55, 22.346], [9.083, 4.054, 20.766], [5.081, 7.551, 22.344], [0.184, 0.625, 17.041], [-0.16, 4.05, 22.347], [7.807, 9.439, 19.073], [-0.163, 7.548, 22.35], [5.249, 8.995, 15.783], [0.986, 5.796, 22.77], [-0.194, 9.271, 18.734], [0.986, 2.303, 22.763], [2.877, 3.965, 17.006], [2.954, 2.352, 19.085], [7.072, 2.174, 13.347], [2.422, 5.801, 21.238], [7.672, 9.302, 21.248], [3.789, 2.302, 22.708], [9.241, 3.896, 18.706], [6.23, 2.301, 22.767], [5.553, 0.89, 17.676], [2.657, 0.665, 17.112], [7.674, 2.301, 21.246], [9.064, 7.687, 18.592], [2.421, 2.303, 21.234], [5.477, 3.84, 17.406], [7.915, 2.267, 19.068], [9.084, 7.548, 20.766], [9.816, 8.696, 15.428], [1.602, 5.818, 17.047], [6.498, 9.567, 17.249], [3.831, 7.55, 20.756], [4.82, 6.747, 13.558], [4.463, 4.278, 15.356], [0.548, 4.337, 18.007], [6.836, 6.331, 13.622], [5.131, 9.103, 18.63], [8.285, 4.348, 15.197], [1.388, 9.444, 17.557], [2.64, 5.926, 15.248], [3.536, 4.732, 12.578], [0.437, 3.116, 15.815], [6.8, 2.32, 17.151], [9.072, 2.807, 14.053], [9.567, 0.272, 15.259], [6.325, 2.596, 15.037], [2.687, 0.698, 13.937], [0.133, 5.552, 12.422], [3.234, 2.73, 14.174]]}, "run_times": ["melt and quench of 2 cells with the learned potential PET-MAD, 64 runs (161 atoms): 2,203 to 5,291 s each on 4 vCPUs (AMD EPYC, Intel Xeon).", "r²SCAN relaxation, 128 runs (161 atoms): 107 to 1,640 s each on 16 vCPUs (AMD EPYC, Intel Xeon).", "HSE06 single point, 4 runs (161 atoms): 355 to 599 s each on 16 vCPUs (AMD EPYC)."]}